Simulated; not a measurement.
{"formula": "CaGeBr4", "space_group": "C2/m", "property": "refractive index and optical absorption", "method": {"name": "r²SCAN+rVV10 by independent particles, moved to HSE06's gap, without excitons, local fields, phonons or spin–orbit coupling", "program": "dft", "known_error": "In our tests on 54 crystals with direct gaps over 1.2 eV, it missed the refractive index measured below the gap by 3% on average, while Abbe numbers were about a quarter too high, and absorption near the edge was often only half the measured."}, "notes": ["Local fields would lower the index and the absorption most for light polarised perpendicular to its layers. In our tests on four layered semiconductors, that index less the one within the layers was 0.2 to 0.6 too high, so a large birefringence may be half the real one, and a small one many times too small or of the wrong sign.", "The onsets share the error of HSE06's gap. In our tests on 31 oxides and halides of Zn, Cd, Ga, In, Ge, Sn or Sb, HSE06's gap was nearly always narrower than the measured one, by 0.55 eV on average.", "Coordinates of k are in the reciprocal axes of the conventional cell.", "The remaining notes are on the crystal's structure and ground state.", "The gap of a halide in r²SCAN+rVV10 is typically 25 to 35% too narrow, by our tests."], "values": {"refractive_index_at_long_wavelengths": 2.1, "electronic_permittivity": 4.41, "refractive_index_at_589_nm": 2.19, "refractive_index_at_589_nm_by_polarisation": {"nearly perpendicular to the bc plane": 2.14, "at 3° from c": 2.21, "along b": 2.24}, "birefringence_at_long_wavelengths": 0.083, "birefringence_at_589_nm": 0.099, "abbe_number": 16, "onset_of_direct_absorption_at_1_per_μm_eV": 3.63, "onset_above_band_gap_eV": 0.25, "onset_of_direct_absorption_at_10_per_μm_eV": 4.24, "direct_absorption_at_589_nm_per_μm": 0, "efficiency_of_an_ideal_solar_cell_0.5_μm_thick_by_direct_absorption_percent": 0.7}, "structure": {"cell": {"a": 14.442, "b": 4.105, "c": 7.143, "beta": 119.76}, "sites": [["Ca", "2a", 0, 0, 0], ["Ge", "2d", 0, 0.5, 0.5], ["Br", "4i", 0.1259, 0, 0.4657], ["Br", "4i", 0.3742, 0, 0.0482]], "relaxed_in": "r²SCAN+rVV10", "starting_structure": "a calculated one from the Open Quantum Materials Database"}, "ground_state": {"method": "r²SCAN+rVV10", "program": "dft", "energy_above_hull_meV_per_atom": 10, "magnetic_order": "none"}, "notes_on_the_results": {"notes": ["Every transition is moved up by 0.55 eV, which makes the least direct gap 3.58 eV, as in HSE06. The band gap in HSE06 is 3.38 eV, and without phonons nothing is absorbed between the two.", "The transition across r²SCAN+rVV10's least direct gap, at the zone-boundary point k = (1, 0, −0.5), is allowed: its Kane energy 2|p|²/m is 1.45 eV, as a mean over polarisations.", "Some polarisation reaches 1 per μm at 3.58 eV, and at 3.98 eV all of them do, a spread of 0.39 eV. The first polarisation lies at 28° from a and the last along b, 90° apart.", "Up to 11 eV, the mean ε₂, smoothed by 0.1 eV, has peaks of 8.5 at 5.0 eV, 8.6 at 6.3 eV and 3.5 at 8.7 eV."]}, "run_times": {"this_property": ["HSE06 single point with band energies (6 atoms, 48 k-points, bands at 4 k-points): 11 s on 16 vCPUs (AMD EPYC).", "r²SCAN+rVV10 single point with independent-particle optics (6 atoms, 96 k-points, 48-point k-mesh for the optics, 64 bands, k·p interpolation between the k-points): 42 s on 4 vCPUs (Intel Xeon).", "r²SCAN+rVV10 single point with independent-particle optics (6 atoms, 96 k-points, 1 k-point for the optics, 19 empty bands): 29 s on 4 vCPUs (Intel Xeon).", "Together these used 7.7 vCPU-minutes."]}}